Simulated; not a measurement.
{"formula": "Mg", "space_group": "I4/mmm", "property": "plasma frequency and Fermi velocity", "method": {"name": "r²SCAN", "program": "The DFT code and BoltzTraP2 26.3.1", "known_error": "In our tests on 28 metals, its plasma frequencies missed the measured ones by 13% in the median and were mostly too high, most of all in the magnets Fe and FeSn, at 1.7 and 2.6 times the measured."}, "notes": ["BoltzTraP2 interpolated the bands from 726 irreducible k-points. The sums over the Fermi surface are at 300 K, without spin–orbit coupling. The plasma frequency is Drude's, unscreened. All electrons are taken to have one mean free path λ, which isn't calculated. Correlations that make electrons heavier are left out.", "The remaining notes are on the crystal's structure and ground state.", "A real form can lie above another if it is made at high pressure or temperature. DFT can also misrank two forms, as r²SCAN puts rutile above anatase, and hcp Co above bcc."], "structure": {"cell": {"a": 3.614, "c": 3.448}, "sites": [["Mg", "2a", 0, 0, 0]], "relaxed_in": "r²SCAN", "starting_structure": "a calculated one from the Materials Project"}, "values": {"plasma_frequency_eV": 8.18, "rms_fermi_velocity_1e5_m_per_s": 12.1, "resistivity_times_mean_free_path_1e-16_ohm_m2": 9.29, "lowest_plasma_frequency_eV": 7.87, "highest_plasma_frequency_eV": 8.33, "resistivity_times_mean_free_path_along_best_axis_1e-16_ohm_m2": 9.05, "resistivity_times_mean_free_path_along_worst_axis_1e-16_ohm_m2": 9.78}, "ground_state": {"method": "r²SCAN", "program": "dft", "energy_above_hull_meV_per_atom": 27, "magnetic_order": "none"}, "notes_on_the_results": {"notes": ["The plasma frequency is 8.33 eV in the ab plane and 7.87 along c, with a root mean square of 8.18. On their own k-mesh, these sums have 0.39 states per eV and atom at the Fermi level.", "The resistivity times λ is 9.05 × 10⁻¹⁶ Ω m² in the ab plane and 9.78 along c, with a harmonic mean of 9.29.", "The remaining notes are on the crystal's structure and ground state.", "Another structure of this formula, a measured one (COD 9012001) in space group P6_3/mmc, lies 27 meV per atom below the crystal."]}, "run_times": {"this_property": ["r²SCAN single point with band energies, 3 runs (1 atom, 13×13×13 k-mesh): from 4 s (bands at 288 k-points) to 4 s (bands at 320 k-points) on 4 vCPUs (AMD EPYC), summing to 12 s.", "BoltzTraP2, band interpolation and Boltzmann transport, 2 runs (1 atom, 2 bands): 4 s (288 irreducible k-points) and 5 s (726 irreducible k-points) on 4 vCPUs (AMD EPYC).", "Together these used 84 vCPU-seconds."]}}